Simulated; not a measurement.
{"formula": "BaZrO3", "space_group": "Pm-3m", "property": "relaxed structure and ground state", "method": {"name": "revPBE", "program": "dft", "in_general": "The crystal is relaxed with density functional theory in a plane-wave PAW code, using revPBE, a GGA functional, with spin. DFT starts from a learned potential's guess (PET-MAD or PET-OMat) where that lies near the starting structure, and from the starting structure too where the guess goes far. A few collinear magnetic orders are tried wherever a moment survives, and the relaxation keeps the starting symmetry unless such an order lowers it. All this is at 0 K, for perfectly ordered crystals, without zero-point energy, spin–orbit coupling, a Hubbard U or long-range dispersion forces."}, "values": {"volume_Å3_per_atom": 15.37, "density_g_per_cm3": 5.97, "formation_energy_eV_per_atom": -3.116, "band_gap_eV": 3.17, "least_direct_gap_eV": 3.41, "magnetic_order": "none"}, "structure": {"cell": {"a": 4.252}, "sites": [["Ba", "1a", 0, 0, 0], ["Zr", "1b", 0.5, 0.5, 0.5], ["O", "3c", 0, 0.5, 0.5]], "relaxed_in": "revPBE", "starting_structure": "a measured one from the Crystallography Open Database", "before_relaxation": {"space_group": "Pm-3m", "cell": {"a": 4.191}, "sites": [["Ba", "1a", 0, 0, 0], ["Zr", "1b", 0.5, 0.5, 0.5], ["O", "3c", 0, 0.5, 0.5]]}}, "measured": ["Measured at an unlisted temperature: a = 4.191 Å (Levin et al., Journal of Solid State Chemistry 175, 170, 2003; COD 1532743). The relaxed volume is 4.4% larger."], "notes_on_the_results": {"notes": ["Relaxed BaZrO₃: space group Pm-3m, 5 atoms in the primitive cell, 15.37 Å³ per atom, 5.97 g/cm³", "Neighbours: Ba has 12 O at 3.01 Å [BaO₁₂ cuboctahedron]. Zr has 6 O at 2.13 Å [ZrO₆ octahedron]. O has 2 Zr at 2.13 Å (180° apart) and 4 Ba at 3.01 Å. The shortest Ba–Zr distance is 3.68 Å.", "Formation energy: −3.116 eV per atom, from bcc Ba (space group Im-3m), hcp Zr (space group P6_3/mmc) and O₂ molecules.", "Magnetism: no moments survive from a start with parallel spins.", "Band gap (revPBE): 3.17 eV, indirect, from R to Γ. The least direct gap is 3.41 eV, at Γ."]}, "run_times": {"this_calculation": ["revPBE single point, 2 runs (5 atoms): 3 s (128 k-points, spin-polarised) and 4 s (500 k-points) on 4 vCPUs (Intel Xeon).", "revPBE relaxation (5 atoms, 128 k-points, 5 steps): 4 s on 4 vCPUs (Intel Xeon).", "revPBE single point with band energies, 2 runs (5 atoms, 108 k-points): 1 s (bands at 4 k-points) and 6 s (bands at 49 k-points) on 4 vCPUs (Intel Xeon).", "Together these used 72 vCPU-seconds."]}}